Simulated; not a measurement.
{"material": "amorphous Mg₁O₀.₇₃N₀.₁₈ on InAlAs₂", "family": "amorphous insulators on silicon, germanium and other cubic channels", "design": {"channel": "InAlAs2", "host": "Mg", "guest": null, "share": 0.3, "nitrogen": 0.2}, "what": "one periodic stack of amorphous Mg₁O₀.₇₃N₀.₁₈ and InAlAs₂(001), with two interfaces", "formula": "Al24In24Mg98As40N20O80", "method": "A stack is periodic, with two abrupt interfaces on InAlAs₂(001), and has no native oxide, interlayer, hydrogen or fixed charge. Both of the channel's faces end in Al and In. The insulator has just enough extra anions to take the electrons of the faces' cut bonds. The channel is an unstrained, ordered cell of eight atoms, and not a random alloy. The insulator was melted and quenched between the faces by the learned potential PET-MAD, with every mass set to 25 u, under restraints that keep the channel whole, its back bonds free of anions, the anions apart and the film unpolarised. Then r²SCAN relaxed it for up to about eight steps at one k-point, with the channel's inner planes held, and lined up the two sides by the potentials at their atoms. The insulator's edges are medians over 6 cells of the glass alone, which PET-MAD quenched and r²SCAN relaxed. They are from PBE0 with 1/ε∞ of exact exchange, in one snapshot of PET-MAD's zero-point and 300 K vibrations. The channel's edges are HSE06's at r²SCAN's lattice, with the valence edge raised as spin–orbit coupling raises r²SCAN's. The code is our DFT code, but for the channel's lattice and spin–orbit shift and the glass's ε∞, which are VASP's.", "check_against_measurements": {"summary": "This method failed its check, against internal photoemission from one group on 12 channels and photoemission from seven groups on silicon. Between channels, a change in the insulator's conduction edge over the channel's valence edge was 0.68 eV off (root mean square), where 0.5 was allowed and predicting no change gives 0.70. A change of insulator was 0.69 eV off for electrons, against 0.64, and 0.87 for holes, against 0.92. Without silica, both were about twice as far off as predicting no change. Against internal photoemission, the conduction edges of insulators other than silica lay 0.5 eV too low on silicon, on average, and 0.5 eV too high on germanium. Barriers for holes were 0.7 eV too high on average, and Al₂O₃'s and HfO₂'s on silicon 0.9 to 2.3 eV too high. Nine of the alloy channels weren't compared, SiGe among them. The channel's gap, which the barrier for electrons subtracts, is unchecked, as are the density, the permittivity and the bonds.", "properties": {}}, "caveats": ["The potential feels no long-range field, and it sets where the ions near the interface end up, and so the interface's dipole. Melting eight pairs again in r²SCAN moved their mean barriers by up to 0.7 eV, and the standard errors leave that out.", "A stack has a gap if r²SCAN gives it over 0.3 eV at its one k-point. The others are averaged in, and the mean is unsound if they are the majority.", "By our own rule, a cell is partly crystallised if its cations' strongest Bragg peak is over half a perfect crystal's. Glassy ones have 0.15 to 0.4 of it, and some lie between.", "The hybrid's gaps of these glasses can miss those of real films by about 2 eV either way. Silica's is 9.9 eV against a measured 8.9 (Afanas'ev and Stesmans, 2000)."], "this_stack": {"electron_barrier_ev": 0.713, "hole_barrier_ev": 1.744, "r2scan_gap_at_one_k_point_ev": 1.286}, "mean_of_all_stacks": {"electron_barrier_ev": 0.876, "hole_barrier_ev": 1.582, "percent_with_a_gap": 100.0}, "partly_crystallised": false, "strongest_bragg_peak_of_the_cations": 0.164, "mean_atom_of_the_channel_faces": {"bonds_to_insulator_anions": 2.0, "bonds_to_insulator_cations": 0.625, "bonds_along_the_face": 0.0, "share_with_under_four_bonds": 0.062}, "largest_force_left_ev_angstrom": 0.092, "quench_ps": 14.4, "structure_from_learned_potential": {"lattice_angstrom": [[11.771, 0.0, 0.0], [0.0, 11.771, 0.0], [0.0, 0.0, 34.152]], "sites_fractional": [["Al", 0.9719, 0.9823, 0.4275], ["In", 0.2641, 0.2791, 0.4243], ["Al", 0.9987, 0.4906, 0.4342], ["In", 0.1965, 0.6964, 0.4324], ["Al", 0.4965, 0.9987, 0.4369], ["In", 0.7846, 0.3136, 0.4379], ["Al", 0.4407, 0.4963, 0.4389], ["In", 0.7585, 0.7721, 0.4196], ["As", 0.1036, 0.3731, 0.3842], ["As", 0.3831, 0.1204, 0.3904], ["As", 0.1073, 0.8651, 0.3893], ["As", 0.3755, 0.634, 0.3881], ["As", 0.6032, 0.3839, 0.3967], ["As", 0.8818, 0.1441, 0.3918], ["As", 0.5991, 0.8821, 0.3848], ["As", 0.8877, 0.6227, 0.3877], ["Al", 0.9976, 0.2474, 0.3431], ["In", 0.2463, 0.9963, 0.3468], ["Al", 0.9983, 0.7481, 0.3437], ["In", 0.2453, 0.4974, 0.3439], ["Al", 0.5027, 0.2495, 0.3481], ["In", 0.7537, 0.0097, 0.3456], ["Al", 0.495, 0.7482, 0.3427], ["In", 0.7426, 0.4953, 0.3471], ["As", 0.1142, 0.125, 0.3016], ["As", 0.3858, 0.375, 0.3016], ["As", 0.1142, 0.625, 0.3016], ["As", 0.3858, 0.875, 0.3016], ["As", 0.6142, 0.125, 0.3016], ["As", 0.8858, 0.375, 0.3016], ["As", 0.6142, 0.625, 0.3016], ["As", 0.8858, 0.875, 0.3016], ["Al", 0.0, 0.0, 0.2585], ["In", 0.25, 0.25, 0.2585], ["Al", 0.0, 0.5, 0.2585], ["In", 0.25, 0.75, 0.2585], ["Al", 0.5, 0.0, 0.2585], ["In", 0.75, 0.25, 0.2585], ["Al", 0.5, 0.5, 0.2585], ["In", 0.75, 0.75, 0.2585], ["As", 0.1142, 0.375, 0.2154], ["As", 0.3858, 0.125, 0.2154], ["As", 0.1142, 0.875, 0.2154], ["As", 0.3858, 0.625, 0.2154], ["As", 0.6142, 0.375, 0.2154], ["As", 0.8858, 0.125, 0.2154], ["As", 0.6142, 0.875, 0.2154], ["As", 0.8858, 0.625, 0.2154], ["Al", 0.0, 0.25, 0.1723], ["In", 0.25, 0.0, 0.1723], ["Al", 0.0, 0.75, 0.1723], ["In", 0.25, 0.5, 0.1723], ["Al", 0.5, 0.25, 0.1723], ["In", 0.75, 0.0, 0.1723], ["Al", 0.5, 0.75, 0.1723], ["In", 0.75, 0.5, 0.1723], ["As", 0.1142, 0.125, 0.1292], ["As", 0.3858, 0.375, 0.1292], ["As", 0.1142, 0.625, 0.1292], ["As", 0.3858, 0.875, 0.1292], ["As", 0.6142, 0.125, 0.1292], ["As", 0.8858, 0.375, 0.1292], ["As", 0.6142, 0.625, 0.1292], ["As", 0.8858, 0.875, 0.1292], ["Al", 0.0087, 0.9986, 0.0854], ["In", 0.258, 0.2464, 0.0861], ["Al", 0.0061, 0.4946, 0.0875], ["In", 0.2598, 0.7466, 0.0845], ["Al", 0.5027, 0.9994, 0.0877], ["In", 0.7595, 0.2462, 0.084], ["Al", 0.5045, 0.4952, 0.0839], ["In", 0.761, 0.7382, 0.0886], ["As", 0.1367, 0.3901, 0.0445], ["As", 0.4057, 0.1298, 0.0434], ["As", 0.1295, 0.8815, 0.0409], ["As", 0.4052, 0.6291, 0.0391], ["As", 0.63, 0.373, 0.038], ["As", 0.9165, 0.1365, 0.0391], ["As", 0.6333, 0.878, 0.049], ["As", 0.8998, 0.6215, 0.0457], ["Al", 0.0585, 0.2593, 0.9969], ["In", 0.2637, 0.0171, 1.0], ["Al", 0.0125, 0.7472, 0.0014], ["In", 0.2294, 0.5519, 0.9985], ["Al", 0.553, 0.2174, 0.9958], ["In", 0.7875, 0.9835, 0.0081], ["Al", 0.5585, 0.7397, 0.0035], ["In", 0.7609, 0.5142, 0.9988], ["Mg", 0.9438, 0.6648, 0.7686], ["Mg", 0.9513, 0.8441, 0.6186], ["Mg", 0.1962, 0.4776, 0.8234], ["O", 0.2869, 0.2186, 0.9039], ["N", 0.887, 0.4347, 0.4677], ["Mg", 0.6024, 0.6841, 0.9256], ["Mg", 0.1475, 0.3057, 0.879], ["Mg", 0.8619, 0.2293, 0.942], ["O", 0.5278, 0.0624, 0.7762], ["O", 0.002, 0.5994, 0.711], ["Mg", 0.1057, 0.1022, 0.9266], ["O", 0.3459, 0.9604, 0.8651], ["O", 0.0228, 0.9938, 0.4751], ["O", 0.9656, 0.826, 0.7457], ["Mg", 0.728, 0.8292, 0.6598], ["N", 0.1068, 0.4815, 0.881], ["Mg", 0.1276, 0.1723, 0.811], ["O", 0.0309, 0.3406, 0.7152], ["Mg", 0.5565, 0.7504, 0.8207], ["O", 0.6388, 0.0974, 0.9869], ["N", 0.468, 0.1809, 0.5379], ["Mg", 0.5973, 0.5965, 0.5124], ["O", 0.1204, 0.9366, 0.9154], ["Mg", 0.926, 0.092, 0.8693], ["Mg", 0.8703, 0.1655, 0.7663], ["Mg", 0.1637, 0.5709, 0.7469], ["Mg", 0.4028, 0.0833, 0.9006], ["O", 0.7722, 0.8006, 0.5999], ["N", 0.7025, 0.6562, 0.6761], ["O", 0.3085, 0.8419, 0.5589], ["Mg", 0.6913, 0.7191, 0.7322], ["Mg", 0.6346, 0.8298, 0.513], ["O", 0.5503, 0.7256, 0.5503], ["O", 0.8759, 0.934, 0.6643], ["N", 0.7113, 0.1538, 0.6979], ["Mg", 0.8863, 0.2679, 0.6898], ["Mg", 0.5121, 0.5655, 0.8657], ["Mg", 0.9852, 0.3796, 0.7687], ["Mg", 0.013, 0.4994, 0.9364], ["O", 0.2331, 0.3109, 0.8282], ["O", 0.39, 0.4584, 0.8773], ["N", 0.3135, 0.5072, 0.7723], ["O", 0.2298, 0.0579, 0.5301], ["Mg", 0.6854, 0.9384, 0.585], ["O", 0.9746, 0.2474, 0.803], ["N", 0.9869, 0.1827, 0.548], ["Mg", 0.1024, 0.6284, 0.6306], ["Mg", 0.6139, 0.8766, 0.8863], ["Mg", 0.572, 0.0881, 0.6682], ["O", 0.361, 0.4016, 0.6128], ["O", 0.2974, 0.3028, 0.6853], ["Mg", 0.5277, 0.6465, 0.6759], ["O", 0.9305, 0.0839, 0.929], ["O", 0.8951, 0.9369, 0.8524], ["Mg", 0.3573, 0.7017, 0.5243], ["Mg", 0.6451, 0.1717, 0.8888], ["O", 0.5228, 0.9662, 0.5665], ["O", 0.0717, 0.9663, 0.6112], ["O", 0.305, 0.4531, 0.9529], ["O", 0.4333, 0.6936, 0.6297], ["O", 0.1691, 0.2432, 0.4759], ["Mg", 0.3748, 0.2981, 0.8615], ["O", 0.2261, 0.1828, 0.7598], ["Mg", 0.1204, 0.0455, 0.7442], ["Mg", 0.4132, 0.4386, 0.5175], ["Mg", 0.1164, 0.0982, 0.5783], ["O", 0.5975, 0.5191, 0.9131], ["O", 0.6712, 0.7098, 0.4715], ["Mg", 0.8266, 0.2999, 0.832], ["O", 0.9708, 0.1001, 0.7233], ["N", 0.3605, 0.3854, 0.4619], ["Mg", 0.5669, 0.1292, 0.5851], ["O", 0.161, 0.7633, 0.6571], ["Mg", 0.9626, 0.287, 0.5978], ["Mg", 0.2241, 0.4687, 0.5713], ["Mg", 0.4695, 0.4271, 0.9316], ["N", 0.4999, 0.7381, 0.8792], ["O", 0.8083, 0.0165, 0.7733], ["O", 0.5841, 0.0952, 0.4632], ["Mg", 0.709, 0.4479, 0.5613], ["O", 0.7901, 0.6065, 0.7584], ["O", 0.0968, 0.4998, 0.5354], ["O", 0.9921, 0.3258, 0.9576], ["N", 0.4039, 0.8211, 0.7959], ["Mg", 0.1616, 0.232, 0.7095], ["O", 0.5865, 0.4237, 0.5204], ["O", 0.6161, 0.5121, 0.604], ["Mg", 0.9851, 0.5149, 0.5775], ["O", 0.8262, 0.4662, 0.8493], ["O", 0.2673, 0.7204, 0.8993], ["Mg", 0.536, 0.9829, 0.9618], ["Mg", 0.9542, 0.9166, 0.9273], ["O", 0.8646, 0.3954, 0.5688], ["N", 0.7577, 0.9518, 0.5233], ["O", 0.7753, 0.1473, 0.8512], ["Mg", 0.3532, 0.7877, 0.8534], ["Mg", 0.3534, 0.4515, 0.7103], ["Mg", 0.2703, 0.9054, 0.5054], ["Mg", 0.8621, 0.7793, 0.8669], ["O", 0.4845, 0.1855, 0.631], ["Mg", 0.9065, 0.3217, 0.5174], ["O", 0.3558, 0.5625, 0.5532], ["Mg", 0.5891, 0.2591, 0.5013], ["N", 0.1289, 0.9807, 0.8014], ["Mg", 0.3738, 0.2639, 0.5805], ["Mg", 0.8292, 0.5979, 0.4886], ["Mg", 0.9772, 0.5531, 0.8447], ["O", 0.5065, 0.1996, 0.854], ["O", 0.2227, 0.7513, 0.4915], ["O", 0.9427, 0.7123, 0.8234], ["Mg", 0.3134, 0.0846, 0.6563], ["Mg", 0.221, 0.3284, 0.6334], ["Mg", 0.6682, 0.0393, 0.7431], ["Mg", 0.4571, 0.8842, 0.6667], ["Mg", 0.7432, 0.0525, 0.472], ["N", 0.474, 0.3065, 0.7596], ["O", 0.5128, 0.8108, 0.9615], ["O", 0.7809, 0.4051, 0.6896], ["Mg", 0.4462, 0.5441, 0.6012], ["N", 0.117, 0.5571, 0.4572], ["Mg", 0.9799, 0.8819, 0.8032], ["O", 0.4622, 0.6009, 0.477], ["Mg", 0.4901, 0.8896, 0.744], ["Mg", 0.3606, 0.6875, 0.7584], ["O", 0.8381, 0.9211, 0.4418], ["O", 0.1696, 0.1722, 0.977], ["N", 0.4537, 0.898, 0.4766], ["O", 0.4716, 0.276, 0.9585], ["O", 0.6609, 0.8785, 0.7282], ["O", 0.7291, 0.1007, 0.5946], ["N", 0.4379, 0.7531, 0.7098], ["O", 0.1962, 0.7348, 0.7487], ["Mg", 0.0761, 0.7579, 0.7084], ["Mg", 0.668, 0.4859, 0.6577], ["O", 0.0539, 0.5174, 0.7902], ["O", 0.2834, 0.3446, 0.5393], ["Mg", 0.2595, 0.5443, 0.9039], ["Mg", 0.3027, 0.2796, 0.9563], ["Mg", 0.6671, 0.6682, 0.5917], ["Mg", 0.8663, 0.7231, 0.5573], ["Mg", 0.3077, 0.2077, 0.5089], ["O", 0.0877, 0.1454, 0.8699], ["Mg", 0.482, 0.4677, 0.7814], ["O", 0.6702, 0.6629, 0.9819], ["N", 0.0979, 0.6471, 0.9708], ["N", 0.0926, 0.4432, 0.6217], ["Mg", 0.452, 0.8191, 0.5884], ["O", 0.9317, 0.7241, 0.5036], ["Mg", 0.7572, 0.9968, 0.8254], ["Mg", 0.3066, 0.3211, 0.7768], ["Mg", 0.3511, 0.0169, 0.5731], ["Mg", 0.3034, 0.6956, 0.6759], ["Mg", 0.0831, 0.1245, 0.5014], ["Mg", 0.9031, 0.8858, 0.4955], ["Mg", 0.1812, 0.4146, 0.4928], ["Mg", 0.3834, 0.8267, 0.9246], ["O", 0.7357, 0.2921, 0.9157], ["O", 0.2274, 0.5484, 0.6913], ["O", 0.3471, 0.9411, 0.6268], ["Mg", 0.1763, 0.9873, 0.861], ["Mg", 0.5007, 0.7461, 0.4494], ["O", 0.9379, 0.1872, 0.6431], ["O", 0.7516, 0.6034, 0.5414], ["Mg", 0.7497, 0.4532, 0.9032], ["O", 0.5787, 0.5744, 0.811], ["Mg", 0.4725, 0.9787, 0.8229], ["Mg", 0.0278, 0.052, 0.6619], ["Mg", 0.7343, 0.4988, 0.799], ["O", 0.8454, 0.5359, 0.944], ["O", 0.7636, 0.2174, 0.4961], ["Mg", 0.8285, 0.1047, 0.5472], ["Mg", 0.0869, 0.6494, 0.5086], ["Mg", 0.798, 0.0904, 0.6474], ["Mg", 0.5159, 0.0299, 0.5131], ["O", 0.5065, 0.4696, 0.6814], ["O", 0.6056, 0.9335, 0.6426], ["Mg", 0.8346, 0.5612, 0.7035], ["Mg", 0.8326, 0.7105, 0.9451], ["Mg", 0.5783, 0.2247, 0.7999], ["Mg", 0.8759, 0.9525, 0.7243], ["Mg", 0.1213, 0.7584, 0.9206], ["O", 0.9611, 0.7539, 0.9108], ["O", 0.4391, 0.0299, 0.7001], ["N", 0.9985, 0.6907, 0.5915], ["O", 0.1743, 0.0735, 0.689], ["O", 0.901, 0.8421, 0.9807], ["O", 0.3663, 0.9882, 0.9512], ["Mg", 0.2376, 0.8619, 0.7823], ["Mg", 0.2036, 0.8603, 0.611], ["O", 0.7331, 0.7759, 0.9058], ["Mg", 0.6701, 0.3102, 0.7258], ["O", 0.5685, 0.0257, 0.9077], ["Mg", 0.0767, 0.4667, 0.6818], ["Mg", 0.4151, 0.1459, 0.7417], ["O", 0.2483, 0.1716, 0.6077], ["O", 0.6266, 0.9012, 0.8308], ["Mg", 0.4482, 0.33, 0.6553], ["N", 0.74, 0.3191, 0.7808]]}, "structure_after_r2scan": {"lattice_angstrom": [[11.771, 0.0, 0.0], [0.0, 11.771, 0.0], [0.0, 0.0, 34.152]], "sites_fractional": [["Al", 0.9652, 0.9771, 0.4279], ["In", 0.2585, 0.2775, 0.4263], ["Al", 0.9859, 0.4827, 0.4342], ["In", 0.1868, 0.6854, 0.4292], ["Al", 0.4834, 0.0011, 0.4349], ["In", 0.7794, 0.3026, 0.4357], ["Al", 0.4244, 0.5048, 0.4456], ["In", 0.748, 0.7702, 0.4195], ["As", 0.0996, 0.3702, 0.3844], ["As", 0.3794, 0.1269, 0.3887], ["As", 0.1021, 0.8621, 0.3889], ["As", 0.3724, 0.6281, 0.3887], ["As", 0.5981, 0.3813, 0.3972], ["As", 0.8821, 0.1393, 0.3906], ["As", 0.5929, 0.883, 0.3843], ["As", 0.8816, 0.623, 0.3877], ["Al", 0.9969, 0.245, 0.3427], ["In", 0.244, 0.9941, 0.3474], ["Al", 0.9943, 0.7457, 0.3436], ["In", 0.2433, 0.4941, 0.3446], ["Al", 0.5025, 0.2515, 0.3477], ["In", 0.7505, 0.0065, 0.3462], ["Al", 0.4919, 0.7452, 0.3437], ["In", 0.7383, 0.4923, 0.348], ["As", 0.1142, 0.125, 0.3016], ["As", 0.3858, 0.375, 0.3016], ["As", 0.1142, 0.625, 0.3016], ["As", 0.3858, 0.875, 0.3016], ["As", 0.6142, 0.125, 0.3016], ["As", 0.8858, 0.375, 0.3016], ["As", 0.6142, 0.625, 0.3016], ["As", 0.8858, 0.875, 0.3016], ["Al", 0.0, 0.0, 0.2585], ["In", 0.25, 0.25, 0.2585], ["Al", 0.0, 0.5, 0.2585], ["In", 0.25, 0.75, 0.2585], ["Al", 0.5, 0.0, 0.2585], ["In", 0.75, 0.25, 0.2585], ["Al", 0.5, 0.5, 0.2585], ["In", 0.75, 0.75, 0.2585], ["As", 0.1142, 0.375, 0.2154], ["As", 0.3858, 0.125, 0.2154], ["As", 0.1142, 0.875, 0.2154], ["As", 0.3858, 0.625, 0.2154], ["As", 0.6142, 0.375, 0.2154], ["As", 0.8858, 0.125, 0.2154], ["As", 0.6142, 0.875, 0.2154], ["As", 0.8858, 0.625, 0.2154], ["Al", 0.0, 0.25, 0.1723], ["In", 0.25, 0.0, 0.1723], ["Al", 0.0, 0.75, 0.1723], ["In", 0.25, 0.5, 0.1723], ["Al", 0.5, 0.25, 0.1723], ["In", 0.75, 0.0, 0.1723], ["Al", 0.5, 0.75, 0.1723], ["In", 0.75, 0.5, 0.1723], ["As", 0.1142, 0.125, 0.1292], ["As", 0.3858, 0.375, 0.1292], ["As", 0.1142, 0.625, 0.1292], ["As", 0.3858, 0.875, 0.1292], ["As", 0.6142, 0.125, 0.1292], ["As", 0.8858, 0.375, 0.1292], ["As", 0.6142, 0.625, 0.1292], ["As", 0.8858, 0.875, 0.1292], ["Al", 0.0063, 0.9972, 0.0856], ["In", 0.2552, 0.2481, 0.0862], ["Al", 0.0041, 0.4948, 0.0872], ["In", 0.2571, 0.7473, 0.0851], ["Al", 0.5035, 0.998, 0.0869], ["In", 0.7568, 0.246, 0.0848], ["Al", 0.5013, 0.4955, 0.0843], ["In", 0.757, 0.7426, 0.0881], ["As", 0.1273, 0.3832, 0.0434], ["As", 0.3974, 0.1248, 0.0432], ["As", 0.1191, 0.8734, 0.0409], ["As", 0.3971, 0.6262, 0.0395], ["As", 0.6206, 0.3662, 0.039], ["As", 0.9074, 0.131, 0.0399], ["As", 0.6322, 0.8801, 0.0457], ["As", 0.8916, 0.6188, 0.0459], ["Al", 0.0422, 0.2486, 0.9977], ["In", 0.2526, 0.0093, 0.001], ["Al", 0.0006, 0.7407, 0.0003], ["In", 0.218, 0.547, 0.9993], ["Al", 0.5425, 0.2108, 0.9965], ["In", 0.7857, 0.9841, 0.0016], ["Al", 0.5506, 0.735, 0.004], ["In", 0.7507, 0.5074, 0.0009], ["Mg", 0.9229, 0.6502, 0.7686], ["Mg", 0.9069, 0.8479, 0.6221], ["Mg", 0.1857, 0.4572, 0.8284], ["O", 0.2775, 0.2067, 0.9076], ["N", 0.875, 0.4271, 0.4673], ["Mg", 0.5851, 0.6724, 0.9269], ["Mg", 0.1331, 0.2884, 0.8858], ["Mg", 0.8437, 0.2186, 0.9398], ["O", 0.4993, 0.0436, 0.7738], ["O", 0.9763, 0.5943, 0.7015], ["Mg", 0.0719, 0.0767, 0.9318], ["O", 0.3253, 0.9447, 0.8663], ["O", 0.0171, 0.9839, 0.4755], ["O", 0.9445, 0.8177, 0.7477], ["Mg", 0.6883, 0.8221, 0.6645], ["N", 0.0924, 0.4659, 0.8833], ["Mg", 0.1023, 0.1561, 0.8196], ["O", 0.0184, 0.3322, 0.7152], ["Mg", 0.5321, 0.7331, 0.8212], ["O", 0.6309, 0.0961, 0.9837], ["N", 0.456, 0.191, 0.5326], ["Mg", 0.5356, 0.5787, 0.5283], ["O", 0.0935, 0.9162, 0.9164], ["Mg", 0.9042, 0.0802, 0.8669], ["Mg", 0.8219, 0.1587, 0.7771], ["Mg", 0.1531, 0.5436, 0.7534], ["Mg", 0.385, 0.0679, 0.901], ["O", 0.7559, 0.7953, 0.6045], ["N", 0.6785, 0.6368, 0.6747], ["O", 0.2938, 0.8059, 0.5556], ["Mg", 0.6677, 0.6978, 0.7319], ["Mg", 0.6695, 0.7792, 0.521], ["O", 0.5562, 0.7253, 0.5599], ["O", 0.8356, 0.9393, 0.6686], ["N", 0.6193, 0.138, 0.6966], ["Mg", 0.8799, 0.2622, 0.6956], ["Mg", 0.4964, 0.5528, 0.8673], ["Mg", 0.0123, 0.3263, 0.7732], ["Mg", 0.9981, 0.4917, 0.9368], ["O", 0.2168, 0.2887, 0.8338], ["O", 0.3752, 0.4452, 0.8789], ["N", 0.298, 0.4889, 0.7801], ["O", 0.2146, 0.0417, 0.5346], ["Mg", 0.6418, 0.9133, 0.5865], ["O", 0.9423, 0.2231, 0.8131], ["N", 0.9668, 0.1691, 0.5507], ["Mg", 0.0326, 0.6273, 0.6438], ["Mg", 0.5931, 0.861, 0.8865], ["Mg", 0.5182, 0.044, 0.659], ["O", 0.3419, 0.3768, 0.6142], ["O", 0.2876, 0.2721, 0.6877], ["Mg", 0.5027, 0.6256, 0.6777], ["O", 0.8966, 0.0629, 0.9304], ["O", 0.8762, 0.9147, 0.8544], ["Mg", 0.2944, 0.6551, 0.5259], ["Mg", 0.6268, 0.1507, 0.8865], ["O", 0.488, 0.9649, 0.5654], ["O", 0.0338, 0.9574, 0.6152], ["O", 0.2913, 0.4438, 0.9547], ["O", 0.4007, 0.6593, 0.6314], ["O", 0.1598, 0.2283, 0.4757], ["Mg", 0.3594, 0.2839, 0.8653], ["O", 0.1459, 0.2054, 0.7659], ["Mg", 0.0671, 0.0523, 0.7502], ["Mg", 0.4168, 0.3763, 0.5234], ["Mg", 0.0923, 0.083, 0.5819], ["O", 0.5832, 0.5072, 0.9147], ["O", 0.6618, 0.7062, 0.4695], ["Mg", 0.7916, 0.289, 0.84], ["O", 0.9171, 0.1116, 0.7277], ["N", 0.3481, 0.3872, 0.4655], ["Mg", 0.5437, 0.1237, 0.5797], ["O", 0.1412, 0.739, 0.6636], ["Mg", 0.9492, 0.289, 0.5999], ["Mg", 0.2342, 0.4547, 0.5753], ["Mg", 0.4531, 0.4196, 0.9336], ["N", 0.4801, 0.7232, 0.8805], ["O", 0.7705, 0.0022, 0.7728], ["O", 0.5787, 0.082, 0.464], ["Mg", 0.7102, 0.4486, 0.5588], ["O", 0.7714, 0.5908, 0.7576], ["O", 0.1376, 0.5372, 0.5384], ["O", 0.9758, 0.3091, 0.957], ["N", 0.38, 0.8061, 0.7965], ["Mg", 0.1447, 0.2208, 0.7102], ["O", 0.5881, 0.4122, 0.5188], ["O", 0.6118, 0.4921, 0.6036], ["Mg", 0.0032, 0.5191, 0.5758], ["O", 0.806, 0.4618, 0.8492], ["O", 0.2492, 0.7064, 0.9005], ["Mg", 0.5228, 0.9747, 0.9627], ["Mg", 0.9245, 0.8941, 0.9207], ["O", 0.8707, 0.4031, 0.5643], ["N", 0.7574, 0.9306, 0.5271], ["O", 0.7499, 0.1201, 0.8482], ["Mg", 0.3318, 0.7719, 0.8545], ["Mg", 0.3488, 0.4158, 0.716], ["Mg", 0.2622, 0.8878, 0.5021], ["Mg", 0.8402, 0.7508, 0.866], ["O", 0.449, 0.1592, 0.6241], ["Mg", 0.886, 0.3017, 0.5171], ["O", 0.3837, 0.5304, 0.5534], ["Mg", 0.5902, 0.2452, 0.4967], ["N", 0.1063, 0.9721, 0.8044], ["Mg", 0.3385, 0.2291, 0.5841], ["Mg", 0.7981, 0.5875, 0.488], ["Mg", 0.963, 0.5305, 0.8441], ["O", 0.4846, 0.181, 0.8541], ["O", 0.1977, 0.744, 0.4874], ["O", 0.9294, 0.6926, 0.8229], ["Mg", 0.2578, 0.0497, 0.6589], ["Mg", 0.2011, 0.3168, 0.6375], ["Mg", 0.636, 0.0168, 0.7409], ["Mg", 0.3993, 0.8478, 0.666], ["Mg", 0.7346, 0.0365, 0.4767], ["N", 0.4463, 0.2936, 0.7583], ["O", 0.5013, 0.801, 0.9616], ["O", 0.7568, 0.3828, 0.693], ["Mg", 0.4423, 0.51, 0.6075], ["N", 0.1079, 0.5444, 0.456], ["Mg", 0.9688, 0.8583, 0.8066], ["O", 0.4398, 0.6145, 0.481], ["Mg", 0.4571, 0.8678, 0.7417], ["Mg", 0.3357, 0.6666, 0.762], ["O", 0.8318, 0.9168, 0.4426], ["O", 0.1509, 0.1579, 0.9779], ["N", 0.4152, 0.9105, 0.4713], ["O", 0.4614, 0.271, 0.9598], ["O", 0.6336, 0.8565, 0.7242], ["O", 0.6953, 0.0765, 0.5984], ["N", 0.4035, 0.7248, 0.7109], ["O", 0.165, 0.7111, 0.7569], ["Mg", 0.0629, 0.7494, 0.7136], ["Mg", 0.6483, 0.4622, 0.6586], ["O", 0.0398, 0.4844, 0.7916], ["O", 0.2575, 0.3225, 0.542], ["Mg", 0.2437, 0.5321, 0.9059], ["Mg", 0.2912, 0.268, 0.9595], ["Mg", 0.6624, 0.6557, 0.6017], ["Mg", 0.8602, 0.7173, 0.5598], ["Mg", 0.2882, 0.1864, 0.5102], ["O", 0.0684, 0.1282, 0.8765], ["Mg", 0.4622, 0.4467, 0.7875], ["O", 0.6593, 0.6539, 0.9823], ["N", 0.0844, 0.6371, 0.9711], ["N", 0.0743, 0.4335, 0.6236], ["Mg", 0.429, 0.7823, 0.5895], ["O", 0.913, 0.7111, 0.5035], ["Mg", 0.7359, 0.9699, 0.8254], ["Mg", 0.2835, 0.2944, 0.781], ["Mg", 0.3211, 0.9691, 0.5743], ["Mg", 0.2765, 0.6499, 0.6755], ["Mg", 0.068, 0.115, 0.5036], ["Mg", 0.8997, 0.8755, 0.4958], ["Mg", 0.1839, 0.4129, 0.4941], ["Mg", 0.368, 0.8131, 0.9257], ["O", 0.7359, 0.2797, 0.9036], ["O", 0.215, 0.511, 0.6999], ["O", 0.2918, 0.9112, 0.6267], ["Mg", 0.1571, 0.9706, 0.8648], ["Mg", 0.4906, 0.7573, 0.4579], ["O", 0.8971, 0.1865, 0.645], ["O", 0.7364, 0.6108, 0.5428], ["Mg", 0.7353, 0.4471, 0.9029], ["O", 0.5617, 0.56, 0.8122], ["Mg", 0.4492, 0.9605, 0.8213], ["Mg", 0.9846, 0.0483, 0.6632], ["Mg", 0.7159, 0.4807, 0.7987], ["O", 0.8298, 0.5206, 0.9452], ["O", 0.7578, 0.2065, 0.4917], ["Mg", 0.8207, 0.0712, 0.5579], ["Mg", 0.0668, 0.6476, 0.5021], ["Mg", 0.7504, 0.0996, 0.6526], ["Mg", 0.49, 0.0195, 0.5114], ["O", 0.4872, 0.4452, 0.6782], ["O", 0.5491, 0.8846, 0.639], ["Mg", 0.813, 0.5412, 0.7035], ["Mg", 0.8147, 0.6955, 0.9462], ["Mg", 0.5491, 0.2047, 0.7999], ["Mg", 0.8495, 0.9423, 0.7273], ["Mg", 0.1014, 0.7422, 0.9207], ["O", 0.9418, 0.7257, 0.9092], ["O", 0.394, 0.9985, 0.697], ["N", 0.9917, 0.7025, 0.5951], ["O", 0.126, 0.0604, 0.6952], ["O", 0.8897, 0.8303, 0.9779], ["O", 0.3519, 0.9753, 0.9521], ["Mg", 0.2148, 0.8529, 0.7828], ["Mg", 0.146, 0.8213, 0.6117], ["O", 0.7163, 0.7637, 0.9062], ["Mg", 0.6381, 0.2946, 0.7278], ["O", 0.551, 0.0104, 0.9079], ["Mg", 0.0655, 0.4545, 0.6837], ["Mg", 0.44, 0.1371, 0.729], ["O", 0.2055, 0.1605, 0.6149], ["O", 0.6029, 0.8812, 0.8305], ["Mg", 0.4321, 0.2964, 0.6554], ["N", 0.7019, 0.299, 0.7852]]}, "definitions": "The barrier for holes is the channel's valence edge less the insulator's, and that for electrons is the insulator's conduction edge less the channel's. By our own rule, the glass's valence edge passes over one filled level for every 20 anions, which in oxides usually puts it 0.2 to 0.7 eV under the highest, and with nitrogen can put it further. Its conduction edge passes over up to as many empty levels that are spread over fewer than ten atoms.", "run_times": ["r²SCAN and HSE06 on the channel's crystal in our DFT code (8 atoms): 322 s on 16 vCPUs (Intel Xeon).", "melt, quench and vibrations of the glass with PET-MAD, 6 runs (136 atoms): 2,658 to 3,147 s each on 4 vCPUs (AMD EPYC).", "r²SCAN relaxation of the glass in our DFT code, 6 runs (136 atoms): 67 to 724 s each on 16 vCPUs (AMD EPYC, Intel Xeon).", "levels of the glass in our DFT code, once with HSE06 and twice with dielectric-dependent PBE0, 6 runs (136 atoms): 313 to 885 s each on 16 vCPUs (AMD EPYC, Intel Xeon).", "melt and quench of the insulator on the channel with PET-MAD, 10 runs (286 atoms): 652 to 2,555 s each on 16 vCPUs (AMD EPYC, Intel Xeon).", "r²SCAN relaxation of the stack in our DFT code, 10 runs (286 atoms): 319 to 867 s each on 16 vCPUs (AMD EPYC, Intel Xeon)."]}